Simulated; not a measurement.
{"property": "core-level binding energies and their shifts (XPS)", "surface": "bare θ-TaN(0001), ending in Ta", "species": "SiMe3(NMe2) ((dimethylamino)trimethylsilane), after a reaction on the surface. It is split into C4H12NSi (bonded to the surface's Ta), CH2 (bonded to the surface's Ta) and H (bonded to the surface's Ta). Within the adsorbate 1 Si–C and 1 C–H bonds opened.", "structure_from": "r²SCAN+rVV10 in our DFT code relaxed it, after a search with a learned potential. That search was for the whole adsorbate and met this product on the way, so other products may lie lower, and the barrier to it wasn't calculated. In that functional it lies at -5.16 eV from the clean slab and the free adsorbate.", "series": ["Core levels of the products of the adsorption of trimethylsilyl compounds, Me3SiX, on bare θ-TaN(0001), ending in Ta, changing the group X", "Core levels of the products of the adsorption of SiMe3(NMe2) on the bare close-packed faces of TiN, TaN and WC, changing the compound"], "slab": "The slab was cut from the bulk crystal, with 7 atomic layers, and Ta outermost on both sides. The lowest 3 are held at the bulk's places. Here its cell has 48 Ta, 37 N, Si, 5 C and 15 H in all, on 0.89 nm², which makes 1.12 of the added species per nm². θ-TaN has the structure of WC, and isn't the usual hexagonal phase, ε. Barrier films are mostly cubic or amorphous. The clean face is metastable, as a rearranged form of a slab of 84 atoms lies about 2.9 eV lower in r²SCAN+rVV10.", "definition": "A binding energy is the energy that takes one electron out of that atom's core shell, with the other electrons relaxed and the nuclei held, as in the main line of an X-ray photoelectron spectrum (XPS). It counts from the Fermi level. For a shift from a gas, the clean face's work function is added. A shift is this line less the other, so that a positive one is a higher binding energy. Its initial-state part is the change in the depth of the shell's Kohn–Sham level without a hole, and its final-state part is the rest, which is negative where the hole is better screened. Satellites, multiplets and vibrations are left out.", "method": "Plane-wave PAW DFT in VASP 6.6.1, in r²SCAN, RPBE and PBEsol, all on that one structure, with a cutoff of 450 eV, real-space projectors, Gaussian smearing of 0.15 eV, a shifted 3×3 mesh, and the Coulomb kernel cut off across the vacuum. The PAW files are Ta_pv, N_GW, Si_GW, C and H. Each energy is the difference of two self-consistent total energies, with and without the hole (ΔSCF). The hole is spherical and has no spin, and the rest of the core is frozen. The runs have no spin. The electron goes to the Fermi level. Our own classical correction, for a charge and its mirror image with the calculated dipole, takes out the repulsion of the hole's periodic images. Charges are Bader's, from critic2, and count the hole's own. They're only a rough guide to a shift, since a hole makes its atom's basin swell, and the border between two atoms of one element moves easily. So a species' gain of Bader electrons overstates what the hole draws from the slab, most of all where its atom is bonded to the surface. A bond here is a distance within about 0.4 Å of the sum of two covalent radii. For H that is 0.3 Å, so a line's fragment may be named without an H that bridges to the surface.", "scale": "The calculation gives only differences, so each functional is made to match one measured line of each element, which no shift depends on: Si 2p3/2 at 107.1 eV in SiH4 gas (our estimate from the 107.3 eV that Ozaki et al., 2016 give for Si 2p, which we take for the doublet's centre); N 1s at 405.52 eV in NH3 gas (as given by Jana and Herbert, 2023); C 1s at 290.84 eV in CH4 gas (as given by Wang and Chong, 2025); Ta 4f7/2 at 21.6 eV from the Fermi level in tantalum (as given by the X-Ray Data Booklet).", "known_errors": "Our lab check was on faces of metals, clean and with atoms or small molecules. r²SCAN missed 19 measured shifts of the substrate's own top atoms by 0.07 eV on average, or 20% of their mean size (RPBE by 0.06 eV and PBEsol by 0.06 eV), and by 0.1 at most, and had the right sign in 15 of the 15 of 0.2 eV or more. It missed 34 binding energies by 0.20 eV on average, or 0.05% (RPBE by 0.26 eV and PBEsol by 0.27 eV), and by 0.7 at most. In a change of those from one species or surface to another it missed by 0.29 eV, or 23% of the changes' mean size. That met our own marks. It had no case like this one, with such a species on this sort of substrate, so these values' errors may be larger. The scale of Ta is set in a metallic crystal, and carries over to other materials less well. On such scales r²SCAN's binding energies of gases were off from measurements by -0.1 to +0.1 eV for Sn, -1.2 to -0.3 eV for Ti, -1.1 to -0.3 eV for Cr, +0.3 to +0.4 eV for Fe and +0.2 to +0.9 eV for Co (at most 0.3%), and no other element was tested. A distance between such a line and another element's has that error too, and shifts between like compounds should be surer. On the molecules by which we chose the PAW files, r²SCAN's shifts differed on average from those of all-electron PySCF, whose whole core relaxes, by 0.18 eV for Si (7%; 6 molecules; 0.11 eV in the final-state part alone), 0.04 eV for N (1%; 8 molecules; 0.02 eV in the final-state part alone), 0.05 eV for C (1%; 10 molecules; 0.03 eV in the final-state part alone) and 0.19 eV for Ta (6%; 3 molecules; 0.07 eV in the final-state part alone). In tests on Al, Cu or Ru, a line moved by 0.02 eV on average and 0.07 at most with the holes twice as far apart, at the same coverage (6 holes, in PBEsol); by 0.01 eV on average and 0.02 at most with a finer k-mesh (6 holes, in PBEsol); by 0.04 eV on average and 0.14 at most with a cutoff of 600 eV and exact projectors (6 holes, in r²SCAN). At the top of a tall species the holes' distance moved one by 0.11 eV. No thicker slab of a metal was tested. No shift of a surface species from a free molecule was checked against measurements, and such a one also has the error of the face's vacuum level. The lines are for this coverage, and include the field of the species in the other cells. In three PBEsol tests outside metals, a quarter of the coverage moved a line by 0.14 to 0.37 eV, or 14 to 27% of the species' change to the vacuum level. A line also depends on its structure: bonds 0.02 Å shorter moved one molecule's Hf 4f by 0.22 eV.", "not_calculated": "The lines of 2 further sorts of atom in or beside the species.", "substrate": {"about": "Its own lines are of a hole in a supercell of 128 atoms of the bulk crystal, at the slab's calculated lattice. The scales' crystals have lattices of their own, so even a pure metal's line can differ a little from the one that sets its scale.", "binding_energy_eV": {"Ta 4f7/2": {"r²SCAN": 23.52, "RPBE": 23.37, "PBEsol": 23.3}, "N 1s": {"r²SCAN": 397.9, "RPBE": 398.02, "PBEsol": 398.23}}, "clean_face's_work_function_eV": {"r²SCAN": 5.14, "RPBE": 4.93, "PBEsol": 5.16}, "work_function_with_the_species_in_r²SCAN_eV": 3.54}, "lines": [{"line": "Si 2p3/2", "atom": "Si1", "which_is": "Si in C4H12NSi, bonded to N and 2 C, and to 2 Ta of the surface", "atoms_like_it_with_itself": 1, "bond_lengths_ang": {"N": [1.84], "C": [1.9, 1.91], "surface Ta": [2.69, 2.69]}, "height_over_the_clean_face's_outermost_heavy_atom_ang": 2.1, "binding_energy_eV": {"r²SCAN": 100.12, "RPBE": 100.15, "PBEsol": 100.19}, "shifts": [{"from": "free SiMe3(NMe2)'s Si bonded to N and 3 C", "eV": {"r²SCAN": -0.59, "RPBE": -0.7, "PBEsol": -0.51}, "initial-state_part_in_r²SCAN_eV": 2.14, "final-state_part_in_r²SCAN_eV": -2.73}], "in_r²SCAN": {"bader_charge_without_and_with_the_hole_e": [1.6, 0.9], "species'_gain_of_bader_electrons_with_the_hole": 0.9, "correction_for_the_hole's_images_already_included_eV": -0.01}}, {"line": "N 1s", "atom": "N2", "which_is": "N in C4H12NSi, bonded to 2 C and Si, and to Ta of the surface", "atoms_like_it_with_itself": 1, "bond_lengths_ang": {"C": [1.47, 1.48], "Si": [1.84], "surface Ta": [2.34]}, "height_over_the_clean_face's_outermost_heavy_atom_ang": 2.4, "binding_energy_eV": {"r²SCAN": 399.03, "RPBE": 399.05, "PBEsol": 399.19}, "shifts": [{"from": "the substrate's own line", "eV": {"r²SCAN": 1.12, "RPBE": 1.03, "PBEsol": 0.97}, "initial-state_part_in_r²SCAN_eV": 0.33, "final-state_part_in_r²SCAN_eV": 0.79}, {"from": "free SiMe3(NMe2)'s N bonded to 2 C and Si", "eV": {"r²SCAN": 0.44, "RPBE": 0.29, "PBEsol": 0.46}, "initial-state_part_in_r²SCAN_eV": 2.99, "final-state_part_in_r²SCAN_eV": -2.55}], "in_r²SCAN": {"bader_charge_without_and_with_the_hole_e": [-1.5, -1.33], "species'_gain_of_bader_electrons_with_the_hole": 0.64, "correction_for_the_hole's_images_already_included_eV": -0.03}}, {"line": "C 1s", "atom": "C3", "which_is": "C in CH2, bonded to 2 H, and to 3 Ta of the surface", "atoms_like_it_with_itself": 1, "bond_lengths_ang": {"H": [1.09, 1.15], "surface Ta": [2.17, 2.22, 2.35]}, "height_over_the_clean_face's_outermost_heavy_atom_ang": 1.5, "binding_energy_eV": {"r²SCAN": 283.25, "RPBE": 283.36, "PBEsol": 283.5}, "shifts": [{"from": "free SiMe3(NMe2)'s C bonded to 3 H and Si", "eV": {"r²SCAN": -1.28, "RPBE": -1.36, "PBEsol": -1.08}, "initial-state_part_in_r²SCAN_eV": 2.45, "final-state_part_in_r²SCAN_eV": -3.73}], "in_r²SCAN": {"bader_charge_without_and_with_the_hole_e": [-1.03, -1.43], "species'_gain_of_bader_electrons_with_the_hole": 0.79, "correction_for_the_hole's_images_already_included_eV": 0.0}}, {"line": "C 1s", "atom": "C4", "which_is": "C in C4H12NSi, bonded to 3 H and Si, and to Ta of the surface", "atoms_like_it_with_itself": 1, "bond_lengths_ang": {"H": [1.09, 1.09, 1.13], "Si": [1.91], "surface Ta": [2.66]}, "height_over_the_clean_face's_outermost_heavy_atom_ang": 2.7, "binding_energy_eV": {"r²SCAN": 283.87, "RPBE": 283.91, "PBEsol": 283.95}, "shifts": [{"from": "free SiMe3(NMe2)'s C bonded to 3 H and Si", "eV": {"r²SCAN": -0.66, "RPBE": -0.81, "PBEsol": -0.63}, "initial-state_part_in_r²SCAN_eV": 2.23, "final-state_part_in_r²SCAN_eV": -2.89}], "in_r²SCAN": {"bader_charge_without_and_with_the_hole_e": [-0.79, -1.44], "species'_gain_of_bader_electrons_with_the_hole": 0.64, "correction_for_the_hole's_images_already_included_eV": -0.02}}, {"line": "C 1s", "atom": "C5", "which_is": "C in C4H12NSi, bonded to 3 H and N", "atoms_like_it_with_itself": 2, "bond_lengths_ang": {"H": [1.09, 1.09, 1.1], "N": [1.48]}, "height_over_the_clean_face's_outermost_heavy_atom_ang": 3.3, "binding_energy_eV": {"r²SCAN": 285.62, "RPBE": 285.59, "PBEsol": 285.57}, "shifts": [{"from": "free SiMe3(NMe2)'s C bonded to 3 H and N", "eV": {"r²SCAN": -0.39, "RPBE": -0.56, "PBEsol": -0.42}, "initial-state_part_in_r²SCAN_eV": 1.82, "final-state_part_in_r²SCAN_eV": -2.21}], "in_r²SCAN": {"bader_charge_without_and_with_the_hole_e": [0.31, -0.8], "species'_gain_of_bader_electrons_with_the_hole": 0.6, "range_of_the_like_atoms'_initial-state_shifts_from_this_one_eV": [0.0, 0.17], "correction_for_the_hole's_images_already_included_eV": -0.06}}, {"line": "C 1s", "atom": "C6", "which_is": "C in C4H12NSi, bonded to 3 H and Si", "atoms_like_it_with_itself": 1, "bond_lengths_ang": {"H": [1.09, 1.09, 1.1], "Si": [1.9]}, "height_over_the_clean_face's_outermost_heavy_atom_ang": 3.5, "binding_energy_eV": {"r²SCAN": 284.03, "RPBE": 284.05, "PBEsol": 284.07}, "shifts": [{"from": "free SiMe3(NMe2)'s C bonded to 3 H and Si", "eV": {"r²SCAN": -0.5, "RPBE": -0.67, "PBEsol": -0.52}, "initial-state_part_in_r²SCAN_eV": 1.81, "final-state_part_in_r²SCAN_eV": -2.31}], "in_r²SCAN": {"bader_charge_without_and_with_the_hole_e": [-0.73, -1.39], "species'_gain_of_bader_electrons_with_the_hole": 0.65, "correction_for_the_hole's_images_already_included_eV": -0.07}}, {"line": "Ta 4f7/2", "atom": "Ta7", "which_is": "surface Ta bonded to H and 3 N, and to C and Si of the species", "atoms_like_it_with_itself": 1, "bond_lengths_ang": {"H": [2.18], "N": [2.25, 2.26, 2.28], "species C": [2.66], "species Si": [2.69]}, "height_over_the_clean_face's_outermost_heavy_atom_ang": 0.1, "binding_energy_eV": {"r²SCAN": 22.7, "RPBE": 22.64, "PBEsol": 22.63}, "shifts": [{"from": "the substrate's own line", "eV": {"r²SCAN": -0.82, "RPBE": -0.73, "PBEsol": -0.68}, "initial-state_part_in_r²SCAN_eV": -0.42, "final-state_part_in_r²SCAN_eV": -0.4}], "in_r²SCAN": {"bader_charge_without_and_with_the_hole_e": [0.9, 0.23], "correction_for_the_hole's_images_already_included_eV": 0.0}}, {"line": "Ta 4f7/2", "atom": "Ta8", "which_is": "surface Ta bonded to H and 3 N", "atoms_like_it_with_itself": 2, "bond_lengths_ang": {"H": [1.99], "N": [2.23, 2.23, 2.24]}, "height_over_the_clean_face's_outermost_heavy_atom_ang": 0.0, "binding_energy_eV": {"r²SCAN": 22.63, "RPBE": 22.57, "PBEsol": 22.56}, "shifts": [{"from": "the substrate's own line", "eV": {"r²SCAN": -0.89, "RPBE": -0.79, "PBEsol": -0.74}, "initial-state_part_in_r²SCAN_eV": -0.44, "final-state_part_in_r²SCAN_eV": -0.45}], "in_r²SCAN": {"bader_charge_without_and_with_the_hole_e": [0.96, 0.29], "range_of_the_like_atoms'_initial-state_shifts_from_this_one_eV": [0.0, 0.19], "correction_for_the_hole's_images_already_included_eV": 0.0}}, {"line": "Ta 4f7/2", "atom": "Ta9", "which_is": "surface Ta bonded to H and 3 N, and to C of the species", "atoms_like_it_with_itself": 1, "bond_lengths_ang": {"H": [1.99], "N": [2.24, 2.25, 2.26], "species C": [2.17]}, "height_over_the_clean_face's_outermost_heavy_atom_ang": 0.0, "binding_energy_eV": {"r²SCAN": 22.82, "RPBE": 22.75, "PBEsol": 22.73}, "shifts": [{"from": "the substrate's own line", "eV": {"r²SCAN": -0.7, "RPBE": -0.61, "PBEsol": -0.58}, "initial-state_part_in_r²SCAN_eV": -0.31, "final-state_part_in_r²SCAN_eV": -0.39}], "in_r²SCAN": {"bader_charge_without_and_with_the_hole_e": [1.04, 0.44], "correction_for_the_hole's_images_already_included_eV": 0.0}}, {"line": "Ta 4f7/2", "atom": "Ta10", "which_is": "surface Ta bonded to H and 3 N, and to Si of the species", "atoms_like_it_with_itself": 1, "bond_lengths_ang": {"H": [1.99], "N": [2.22, 2.23, 2.23], "species Si": [2.69]}, "height_over_the_clean_face's_outermost_heavy_atom_ang": 0.0, "binding_energy_eV": {"r²SCAN": 22.61, "RPBE": 22.55, "PBEsol": 22.54}, "shifts": [{"from": "the substrate's own line", "eV": {"r²SCAN": -0.91, "RPBE": -0.81, "PBEsol": -0.76}, "initial-state_part_in_r²SCAN_eV": -0.49, "final-state_part_in_r²SCAN_eV": -0.42}], "in_r²SCAN": {"bader_charge_without_and_with_the_hole_e": [1.1, 0.43], "correction_for_the_hole's_images_already_included_eV": 0.0}}], "agreement_of_the_functionals": {"shifts_whose_sign_they_agree_on": 11, "shifts_whose_sign_they_disagree_on": 0, "their_mean_span": "0.17 eV, or 23% of the shifts' mean size"}, "clean_face's_top_atoms'_binding_energies_in_r²SCAN_eV": ["Ta bonded to 3 N, 0.0 Å deep: 22.60", "N bonded to 6 Ta, 1.5 Å deep: 397.59", "Ta bonded to 6 N, 2.9 Å deep: 23.29"], "structure": {"about": "In Å, with z along the outward normal. The atoms with lines are numbered, and the rest of the species and the slab's nearest atoms follow.", "cell_ang": [[10.15, 0.0, 0.0], [-5.075, 8.79, 0.0], [0.0, 0.0, 24.0]], "atoms": ["Si1 0.00 0.00 0.00", "N2 -0.76 1.65 0.30", "C3 -2.75 4.57 -0.69", "C4 1.82 0.12 0.55", "C5 -1.99 1.55 1.11", "C6 -0.70 -1.18 1.31", "Ta7 1.68 0.17 -2.10", "Ta8 1.61 6.05 -2.17", "Ta9 -3.47 3.11 -2.13", "Ta10 -0.92 -1.30 -2.17", "H -2.52 5.13 0.22", "H -3.35 3.70 -0.24", "H 2.06 -0.82 1.04", "H 1.94 0.94 1.27", "H 2.68 0.29 -0.16", "H -0.51 -0.75 2.30", "H -0.17 -2.13 1.23", "H -1.76 -1.37 1.20", "C 0.09 2.68 0.91", "H -2.67 0.80 0.70", "H -2.51 2.51 1.11", "H -1.75 1.29 2.15", "H 1.06 2.73 0.41", "H 0.26 2.47 1.97", "H -0.39 3.66 0.81", "H 3.30 6.03 -1.12", "N -0.06 0.21 -3.56", "Ta -3.47 6.08 -2.16", "N -0.07 -2.75 -3.63", "N -0.07 6.05 -3.63", "N -2.62 -1.28 -3.62", "N 2.48 4.58 -3.62", "N -5.14 3.11 -3.63", "N -2.60 1.65 -3.61", "N 2.48 -1.26 -3.63", "N -2.61 4.60 -3.60", "N 2.48 1.65 -3.61", "Ta -0.93 1.67 -2.04", "Ta -0.90 4.60 -2.14", "Ta 1.63 3.13 -2.16", "Ta -0.91 -1.27 -5.03", "Ta -5.97 1.66 -2.17", "Ta 1.63 6.05 -5.04", "Ta -3.45 3.12 -5.03", "Ta -0.89 7.51 -2.19", "Ta -3.47 0.20 -2.16", "Ta 1.62 0.20 -5.02", "Ta -0.93 -4.22 -2.17"]}, "run_times": ["the ground state of a slab in VASP, in PBEsol and then RPBE and then r²SCAN (106 atoms): 1,886 s on 16 vCPUs (AMD EPYC).", "a core hole of a slab in VASP, in PBEsol and then RPBE and then r²SCAN, 10 runs (106 atoms): 1,227 to 3,213 s each on 16 vCPUs (AMD EPYC, Intel Xeon)."]}